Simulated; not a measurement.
{"formula": "SrLa2Fe6Si6", "space_group": "I4/mmm", "property": "electric field gradients and quadrupole couplings", "method": {"name": "r²SCAN", "program": "dft", "known_error": "In our tests on 74 crystals, none a known magnet or with a U, 83 quadrupole couplings lay typically 10% from the measured ones, but small ones can be far off, and in four salts with nearly degenerate d orbitals Fe's Mössbauer splittings were mostly 1.6 to 3 times too large."}, "notes": ["The gradients are for atoms at rest. Vzz is the tensor's principal value of largest size. A coupling is the size of eQVzz/h, for the isotope's tabulated quadrupole moment Q (Stone, IAEA, INDC(NDS)-0833, 2021). A site's number counts its element's sites in the structure's order.", "The gradients are those of the magnetic state, whose order, uneven filling of the orbitals or slight distortion can give a site a gradient or an asymmetry that the structure's symmetry forbids. Where it makes a site's atoms differ, the largest is given. An NQR line leaves out the hyperfine field of that order, which would split it.", "The remaining notes are on the crystal's structure and ground state.", "r²SCAN puts the magnetic metals Cr, Fe and Co too low in energy beside many of their compounds, so one that has been made can seem unstable, most of all where that element is among its competing phases.", "r²SCAN can give a metal moments that are too large, or that the real one lacks, and can choose the wrong order."], "caution": "The crystal's structure or ground state is in some doubt; see the notes after the results.", "structure": {"cell": {"a": 4.116, "c": 30.661}, "sites": [["Sr", "2a", 0, 0, 0], ["La", "4e", 0, 0, 0.3333], ["Fe", "4d", 0, 0.5, 0.25], ["Fe", "8g", 0, 0.5, 0.0856], ["Si", "4e", 0, 0, 0.1246], ["Si", "4e", 0, 0, 0.2106], ["Si", "4e", 0, 0, 0.4521]], "relaxed_in": "r²SCAN", "starting_structure": "a calculated one, made by putting other elements into a structure from the Materials Project or the Crystallography Open Database and relaxing it with the learned potential PET-OMat"}, "values": {"sites": {"Sr": {"Vzz_1e21_V_per_m2": -4.09, "asymmetry": 0.13, "isotope": "87Sr", "quadrupole_coupling_size_MHz": 30.2, "highest_NQR_line_MHz": 5.03}, "La": {"Vzz_1e21_V_per_m2": -6.82, "asymmetry": 0.03, "Vzz_axis": "along c", "isotope": "139La", "quadrupole_coupling_size_MHz": 33.9, "highest_NQR_line_MHz": 7.27}, "Fe1": {"Vzz_1e21_V_per_m2": -0.28, "asymmetry": 0.37}, "Fe2": {"Vzz_1e21_V_per_m2": -1.37, "asymmetry": 0.6}, "Si1": {"Vzz_1e21_V_per_m2": 3.63, "asymmetry": 0.32}, "Si2": {"Vzz_1e21_V_per_m2": 3.22, "asymmetry": 0.21}, "Si3": {"Vzz_1e21_V_per_m2": 4.26, "asymmetry": 0.04}}}, "ground_state": {"method": "r²SCAN", "program": "dft", "energy_above_hull_meV_per_atom": 57, "magnetic_order": "antiferromagnetic"}, "notes_on_the_results": {"notes": ["At Sr, Fe1, Fe2, Si1, Si2 and Si3, a coarser mesh of k-points may change the gradient by up to a quarter, or by 0.04 × 10²¹ V/m² where it is small.", "The remaining notes are on the crystal's structure and ground state.", "In its magnetic order, a distortion strains the crystal by up to 1.5%, which is averaged out in the structure that is given."]}, "run_times": {"this_property": ["r²SCAN single point with electric field gradients, 2 runs (30 atoms, spin-polarised): 99 s (100 k-points) and 2.5 min (243 k-points) on 16 vCPUs (AMD EPYC)."]}}